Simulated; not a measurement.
{"formula": "Rb2C6O4Br2·2H2O", "space_group": "P2_1/c", "property": "Seebeck coefficient against doping and temperature", "of": {"carriers": "electrons"}, "method": {"name": "Boltzmann equation at a constant relaxation time, on HSE06's bands with spin–orbit coupling, as our own script fitted them to its levels and r²SCAN's", "program": "The DFT code and BoltzTraP2 26.3.1", "known_error": "In our only tests with gaps over 1 eV in r²SCAN, on three oxides and TiCoSb, whose gaps reach 2.2 eV, it fell short of all 14 measured coefficients, typically by a third. Our checks add no k-points between the lines that a note describes, so a value can occasionally be off by several times what they show, above all where many bands cross near an edge, as in a supercell."}, "notes": ["Each mass is that of one parabolic band with as many electrons and the same conductivity or Seebeck coefficient.", "While one sign of carrier conducts, the coefficient depends on how the relaxation time changes with energy, and not on its length. The second set of values has scattering in proportion to the density of states, which in doped crystals missed measurements by more, nearly always falling short, and sometimes had the wrong sign.", "The highest power factor is sought among the dopings of 10¹⁷ to 10²¹ per cm³ that give the coefficient the carriers' own sign, and leave the Fermi level within 0.5 eV of the gap.", "Doping only moves the Fermi level in the static crystal's bands, which is crude at 10²¹ per cm³. Phonon drag and polarons are left out, and whether the crystal can be so doped or so heated isn't calculated.", "The remaining notes are on the crystal's structure and ground state.", "The gap in r²SCAN+rVV10 is typically 20 to 30% too narrow, by our tests."], "caution": "Some of these results are doubtful; see the notes after them.", "structure": {"cell": {"a": 3.899, "b": 9.417, "c": 15.184, "beta": 100.51}, "sites": [["Rb", "4e", 0.1274, 0.1624, 0.2989], ["H", "4e", 0.4936, 0.0715, 0.7547], ["H", "4e", 0.4042, 0.1436, 0.6615], ["C", "4e", 0.3748, 0.643, 0.4956], ["C", "4e", 0.3737, 0.5667, 0.5744], ["C", "4e", 0.4899, 0.5877, 0.4202], ["O", "4e", 0.2721, 0.6147, 0.6423], ["O", "4e", 0.344, 0.0629, 0.6954], ["O", "4e", 0.4904, 0.6524, 0.3487], ["Br", "4e", 0.2231, 0.6649, 0.9915]], "relaxed_in": "r²SCAN+rVV10", "starting_structure": "a measured one from the Crystallography Open Database"}, "values": {"net_doping_per_cm3": [1e+18, 1e+19, 1e+20, 1e+21], "seebeck_coefficient_microvolt_per_K": {"300 K": [-736, -538, -339, -132], "600 K": [-762, -564, -364, -156], "900 K": [-769, -571, -371, -162]}, "seebeck_coefficient_with_scattering_by_density_of_states_microvolt_per_K": {"300 K": [-774, -576, -377, -167], "600 K": [-789, -591, -391, -180], "900 K": [-786, -588, -388, -176]}, "seebeck_coefficient_by_axis_microvolt_per_K": {"best conducting": {"300 K": [-740, -542, -342, -134], "600 K": [-764, -566, -366, -158], "900 K": [-770, -572, -372, -163]}, "second": {"300 K": [null, null, null, null], "600 K": [null, null, null, null], "900 K": [null, null, null, null]}, "third": {"300 K": [null, null, null, null], "600 K": [null, null, null, null], "900 K": [null, null, null, null]}}, "conductivity_over_relaxation_time_1e18_per_ohm_m_s": {"300 K": [0.0026, 0.026, 0.26, 2.5], "600 K": [0.0024, 0.024, 0.24, 2.3], "900 K": [0.0021, 0.021, 0.21, 2.0]}, "conductivity_over_relaxation_time_by_axis_1e18_per_ohm_m_s": {"best conducting": {"300 K": [0.0075, 0.075, 0.75, 7.4], "600 K": [0.007, 0.07, 0.7, 6.8], "900 K": [0.0063, 0.063, 0.63, 6.0]}, "second": {"300 K": [null, null, null, null], "600 K": [null, null, null, null], "900 K": [null, null, null, null]}, "third": {"300 K": [null, null, null, null], "600 K": [null, null, null, null], "900 K": [null, null, null, null]}}, "fermi_level_above_the_conduction_band_bottom_eV": {"300 K": [-0.17, -0.11, -0.05, 0.02], "600 K": [-0.38, -0.26, -0.14, 0.0], "900 K": [-0.59, -0.41, -0.23, -0.03]}, "conductivity_mass_in_electron_masses": {"300 K": [11, 11, 11, 11], "600 K": [12, 12, 12, 12], "900 K": [13, 13, 13, 14]}, "seebeck_mass_in_electron_masses": {"300 K": [6.6, 6.5, 6.4, 5.1], "600 K": [4.0, 4.0, 3.9, 3.2], "900 K": [2.8, 2.8, 2.8, 2.3]}, "highest_power_factor_over_relaxation_time_1e10_W_per_m_K2_s": {"300 K": 5.0, "600 K": 5.9, "900 K": 5.6}, "doping_at_that_power_factor_per_cm3": {"300 K": 6e+20, "600 K": 7e+20, "900 K": 7e+20}, "seebeck_coefficient_at_that_power_factor_microvolt_per_K": {"300 K": -185, "600 K": -193, "900 K": -196}, "gap_of_these_bands_eV": 2.29}, "ground_state": {"method": "r²SCAN+rVV10", "program": "dft", "energy_above_hull_meV_per_atom": 250, "magnetic_order": "none"}, "notes_on_the_results": {"notes": ["The electrons are so heavy that they may hop rather than move in bands, which the calculation assumes.", "The bands are r²SCAN's, corrected by a fit to HSE06's own levels at 36 k-points. Near the edges the fit misses a point that is left out of it by about 3 meV, on average.", "The bands have a gap of 2.29 eV, against a gap of 1.55 eV in r²SCAN with spin–orbit coupling.", "The sums count the calculated bands' states within 1.2 eV of the band edges, with BoltzTraP2's limit on the Fermi function's argument (fd._FD_XMAX) set to 60. For the second set, our script finds the mean squared velocity at each energy in bins of 0.005 meV, on up to eight randomly shifted k-meshes.", "BoltzTraP2 interpolated the bands from 591 k-points that symmetry leaves distinct, and misses further points near the edges by about 1 meV. The crystal's lattice planes lie up to 14.9 Å apart, so each k-point near a band edge was put on a line of 16 across the zone, at right angles to those planes. As a check, the sums were repeated with lines of half as many, and with a Fourier series that is smoother from one line to the next, each time with other random shifts. That changes the given tables of Seebeck coefficients and conductivities by 4% or less, with a coefficient's size taken as at least 86 μV/K and at most 500. Any that it changes by over 5%, or doesn't give, is null, as is an axis's coefficient wherever its conductivity is. So is any mass or power factor that rests on one, or itself changes by over 10%, or whose best doping isn't settled. The values along an axis are null wherever it conducts under 2% as well as the best, since the fit's errors of a few meV can exceed the bands' own dispersion along it.", "The values without an axis are for grains of all orientations side by side. In so low a symmetry the axes are the conductivity's principal ones, which are found anew at each doping and temperature. It can conduct under 5% as well along the second and along the third as it does at best, so the coefficient there is of little use.", "The remaining notes are on the crystal's structure and ground state.", "Its volume ends 5% smaller than in the measured structure from which it began."]}, "run_times": {"this_property": ["r²SCAN single point (40 atoms, 20 k-points): 19 s on 4 vCPUs (AMD EPYC).", "r²SCAN single point (40 atoms, 72 k-points): 15 s on 16 vCPUs (AMD EPYC).", "r²SCAN single point with band energies, 2 runs (40 atoms, 20 k-points): 13 s (bands at 30 k-points) and 18 s (bands at 53 k-points) on 16 vCPUs (AMD EPYC).", "r²SCAN+SOC single point with band energies, 5 runs (40 atoms, 20 k-points): from 32 s (bands at 28 k-points) to 73 s (bands at 60 k-points) on 16 vCPUs (Intel Xeon), summing to 4.0 min.", "Gaussian-process model of a hybrid's correction to the bands, 3 runs: 1 s each on 4 vCPUs (AMD EPYC), summing to 3 s.", "HSE06+SOC single point with band energies, 4 runs (40 atoms, 10 k-points, light settings): from 2.2 min (bands at 6 k-points) to 3.9 min (bands at 9 k-points) on 32 vCPUs (Intel Xeon), summing to 13 min.", "r²SCAN+SOC single point with band energies, 6 runs (40 atoms, 20 k-points): from 74 s (bands at 80 k-points) to 9.6 min (bands at 79 k-points) on 16 vCPUs (Intel Xeon), summing to 21 min.", "BoltzTraP2, band interpolation and Boltzmann transport, 3 runs (40 atoms, 6 bands): from 7 s (299 irreducible k-points) to 12 s (591 irreducible k-points) on 4 vCPUs (AMD EPYC), summing to 28 s.", "Together these used 14 vCPU-hours."]}}